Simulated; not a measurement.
{"fragment": "Ir(Me-amd)(CO)", "formula": "IrC5H9N2O", "abbreviations": {"Me-amd": "N,N'-dimethylacetamidinate, C4H9N2"}, "face": "IrSi(011)", "about": "Part of a network of reactions for the thermal atomic layer deposition of IrSi on itself. The slab was cut from the crystal at rev-vdW-DF2's lattice (a = 5.556, b = 3.295, c = 6.265 Å), and is 7.4 Å thick, with its lowest 50% of atoms held and Si outermost. In rev-vdW-DF2 it had the lowest surface energy, by only 1 to 3%, of 38 endings of 9 low-index faces that aren't polar, each in its smallest cell, at chemical potentials midway between those of the film's equilibria with its two neighbouring solids. In rev-vdW-DF2's tests of this slab with Cl, CO and an adatom, a finer k-mesh than the energies' moved an energy of adsorption by up to 0.03 eV (1.6%), and more held layers by 0.07 eV (4.1%), where the percentages are of those energies' mean size.", "method": "Plane-wave PAW DFT. rev-vdW-DF2 made the structures and vibrations, from starts that learned potentials proposed, and r²SCAN+rVV10, optB88-vdW and RPBE are single points on those structures. optB88-vdW is close kin to rev-vdW-DF2, so their agreement shows little, and RPBE has no dispersion, so it binds large fragments too weakly. A star marks what is adsorbed. Each fragment is alone in its cell on a clean face, where a film that grows is crowded and rough. Energies are electronic, with no zero-point energy unless they say so. The slab is Ir48Si48, with its lowest 48 atoms held, in a cell of 1.57 nm² by 25 Å, with a dipole correction. Its k-mesh is 2×2 shifted for structures and 2×2 shifted for energies, which are extrapolated from a Gaussian smearing of 0.2 eV. Each energy had a search for lower electronic states. rev-vdW-DF2's also tested for a magnet, and the other methods have spin only where it found one. Free molecules and solids were relaxed in rev-vdW-DF2 too, in cells and meshes of their own, and each method has one cutoff for them and the slab. Atoms count as bonded within 1.22 times the sum of their covalent radii plus 0.1 Å, and hollows of different stacking aren't told apart. Wavenumbers are with the slab held still, so by the reduced mass the stretch of a bond to one of its atoms is too low, by up to about half where that atom is much the lighter.", "search": "The learned potential PET-MAD relaxed 112 starts, which were made by docking it at random sites. It then tried 96 changes to the lowest. Another learned potential relaxed 144 more starts. DFT relaxed 2 of the proposed structures.", "known_errors": ["Against 9 binding energies of H, O and small molecules on Ru, Rh and Ir, derived from measurements, the mean absolute error was 0.33 eV (29% of the mean size) in rev-vdW-DF2, 0.49 (43%) in r²SCAN+rVV10, 0.33 (29%) in optB88-vdW and 0.29 (25%) in RPBE. In rev-vdW-DF2, all of them were too strong. RPBE's error is mostly that of NH₃ and two alkanes, which it binds too weakly or not at all. In rev-vdW-DF2, 7 differences between them of over 0.2 eV (0.61 on average) were 25% off, and 100% had the right sign. So rev-vdW-DF2 missed our pass mark (0.2 eV and 25%, with differences under 50% off and 85% right in sign). Trends between faces are barely tested. No measured case had a halogen, a precursor or a large ligand, or was on Mo or a compound.", "In all 26 whole reactions that were checked against tabulated enthalpies (of metal halides, carbonyls and RuO₄), all four methods put the way from the gaseous precursor to the film too far uphill, by a mean 1.6 to 1.9 eV a molecule (47% to 57% of the mean size). Their spread doesn't show this error, and how it's shared among the steps is unknown.", "A random 75 early fragments were searched again, about three times as hard and from another seed. In rev-vdW-DF2 that found a state over 0.1 eV lower (3% of a mean formation energy) in 6 of them, by at most 0.8 eV. The larger ones among them had had about 50 to 65 starts on PET-MAD, where later ones have 112."], "first_starts_that_became_something_else_on_PET-MAD": {"Ir(CO)* + Me-amd*": 1}, "formation_energy_eV": {"reaction": "Ir(solid) + 5 CH4(g) + 2 NH3(g) + H2O(g) → Ir(Me-amd)(CO)* + 9.5 H2(g)", "rev-vdW-DF2": 3.97, "r²SCAN+rVV10": 4.48, "optB88-vdW": 3.76, "RPBE": 6.17, "range": "2.41 eV, 52% of their mean size (0.72 eV without RPBE)", "signs": "agree"}, "in_rev-vdW-DF2": {"bonded": "Ir to 3 Ir and 2 Si; N to 1 Si", "bonds_to_the_slab_Å": {"Ir1–Si(s)": [2.36, 2.61], "Ir1–Ir(s)": [2.73, 2.8, 2.83], "N12–Si(s)": [1.82]}, "own_bonds_Å": {"Ir1–N6": 2.14, "C2–N6": 1.47, "N6–C7": 1.33, "C7–C8": 1.5, "C7–N12": 1.37, "N12–C13": 1.47, "Ir1–C17": 1.85, "C17–O18": 1.16}, "bader_charge_e": -0.8, "bader_charges_e": {"Ir1": -0.05, "C2": 0.32, "N6": -1.07, "C7": 1.01, "C8": 0.02, "N12": -1.39, "C13": 0.31, "C17": 0.93, "O18": -1.12}, "work_function_eV": {"clean": 4.95, "with_it": 4.19}, "d_band_centre_of_the_bonded_atoms_when_clean_eV": -2.12, "largest_move_of_a_slab_atom_Å": 0.22, "poses_and_their_eV_above_it_on_the_structures_mesh": [["Ir to 3 Ir and 2 Si; N to 1 Si", 0.0], ["Ir to 4 Ir and 2 Si; N to 1 Si", 0.07]], "structure_Å": "Ir1 0.00 0.00 0.96; C2 1.58 1.82 2.83; H3 1.06 2.48 2.12; H4 2.57 2.24 3.04; H5 0.99 1.78 3.76; N6 1.66 0.48 2.23; C7 2.59 -0.36 2.67; C8 3.42 0.02 3.86; H9 2.82 0.50 4.65; H10 4.19 0.75 3.54; H11 3.95 -0.84 4.29; N12 2.87 -1.52 2.02; C13 3.56 -2.62 2.72; H14 4.64 -2.43 2.83; H15 3.11 -2.80 3.71; H16 3.44 -3.53 2.12; C17 -0.86 -0.95 2.30; O18 -1.36 -1.58 3.13; Si(s) 0.00 0.18 -1.64; Ir(s) 0.68 -2.07 -0.85; Ir(s) 2.23 0.54 -0.63; Ir(s) -1.90 -1.06 -0.68; Si(s) -1.76 1.37 0.20; Si(s) 2.89 -1.64 0.20"}, "run_times": ["a search for a fragment's poses with the learned potential PET-MAD (114 atoms): 990 s on 16 vCPUs (AMD EPYC).", "relaxations with a learned potential, and not DFT (114 atoms): 41 s on one shared H100.", "rev-vdW-DF2 relaxation of a slab, 3 runs (96 to 114 atoms): 55 to 866 s each on 16 vCPUs (AMD EPYC, Intel Xeon).", "rev-vdW-DF2 single point on a slab, with a search for lower electronic states, 4 runs (96 to 114 atoms): 29 to 712 s each on 16 vCPUs (AMD EPYC, Intel Xeon).", "r²SCAN+rVV10 single point on a slab, with a search for lower electronic states, 2 runs (96 to 114 atoms): 116 to 164 s each on 16 vCPUs (AMD EPYC).", "optB88-vdW single point on a slab, with a search for lower electronic states, 2 runs (96 to 114 atoms): 31 to 108 s each on 16 vCPUs (AMD EPYC, Intel Xeon).", "RPBE single point on a slab, with a search for lower electronic states, 2 runs (96 to 114 atoms): 21 to 31 s each on 16 vCPUs (AMD EPYC).", "rev-vdW-DF2 force constants of an adsorbate by finite differences in the DFT code, 3 runs (114 atoms): 795 to 3,108 s each on 16 vCPUs (AMD EPYC, Intel Xeon)."]}